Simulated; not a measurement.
{"formula": "YSc2PtAu2In3", "space_group": "Amm2", "property": "orbital make-up of the electronic states", "method": {"name": "r²SCAN, with Löwdin's projections of the states", "program": "our DFT code", "known_error": "In our tests on 61 crystals, our DFT code and VASP agreed within 0.05 eV on a centre and 1 point on a share nine times in ten, but another choice of orbitals often changes a share by 10 to 60% of itself, and typically moves a centre by 0.1 eV, or by 0.3 for an early metal's d and 0.7 for a metal's p."}, "notes": ["Our DFT code projects the states on free atoms' orbitals, made orthogonal by Löwdin's method, and our own script averages over energy, so counts and shares are approximate.", "A shell's centre is the mean energy of the middle 80% of its filled states, over all its element's atoms, and its marks are the means around their 10% and 90% points. Its count includes its share of the bonds, so a formally empty shell has one too.", "Energies are from the Fermi level, and states are counted down to −12 eV, or −17 for Y 4d, Sc 3d, In 5s and In 5p. A shell may have gaps between its marks, so its centre is a mean and needn't be a level. Weight in a distant band can pull a mark far out, and the centre too.", "Densities of states are of both spins, and are converged to about 5%, except beside narrow peaks and in dips. Those at the Fermi level are averaged over about 0.1 eV, so beside a steep edge they take in its tail.", "The rest of the states lies in shells that aren't named, such as most elements' outer s, or in no orbital, as between the atoms. Most metals' empty p shells aren't projected on, so their neighbours' counts and shares take in part of that weight.", "The d shells of Y and Sc are wide enough to take in part of the neighbours' states, so their weight in the filled states and at the Fermi level can be too high.", "These states are calculated without spin–orbit coupling, which would split Au 5d, In 5p and Pt 5d."], "values": {"filled_shells": {"Y 4d": {"electrons_per_atom": 2.2, "centre_eV": -2.55, "lower_mark_eV": -6.2, "upper_mark_eV": -0.3}, "Sc 3d": {"electrons_per_atom": 1.8, "centre_eV": -1.97, "lower_mark_eV": -5.7, "upper_mark_eV": -0.2}, "Pt 5d": {"electrons_per_atom": 9.0, "centre_eV": -3.55, "lower_mark_eV": -4.8, "upper_mark_eV": -2.1}, "Au 5d": {"electrons_per_atom": 9.5, "centre_eV": -5.19, "lower_mark_eV": -5.8, "upper_mark_eV": -4.3}, "In 5s": {"electrons_per_atom": 1.2, "centre_eV": -6.05, "lower_mark_eV": -8.4, "upper_mark_eV": -2.0}, "In 5p": {"electrons_per_atom": 2.5, "centre_eV": -2.83, "lower_mark_eV": -6.4, "upper_mark_eV": -0.4}}, "states_at_the_fermi_level_per_eV_per_atom": 0.43, "mean_states_per_eV_per_atom_in_ranges_from_the_fermi_level": {"−1.5 to 0 eV": 0.54, "−0.3 to 0 eV": 0.51, "0 to 0.3 eV": 0.4, "0 to 1.5 eV": 0.61}, "shares_at_the_fermi_level_percent": {"Sc 3d": 38, "In 5p": 26, "Y 4d": 15, "Pt 5d": 3, "Au 5d": 3, "In 5s": 2, "the rest": 13}, "states_at_the_fermi_level_per_eV_per_atom_of_its_element": {"Y 4d": 0.57, "Sc 3d": 0.72, "Pt 5d": 0.13, "Au 5d": 0.057, "In 5s": 0.021, "In 5p": 0.34}}, "structure": {"cell": {"a": 3.756, "b": 13.209, "c": 7.585}, "sites": [["Y", "2a", 0, 0, 0], ["Sc", "4d", 0, 0.1979, 0.4032], ["Pt", "2a", 0, 0, 0.5969], ["Au", "4e", 0.5, 0.1703, 0.1023], ["In", "2b", 0.5, 0, 0.3395], ["In", "4e", 0.5, 0.133, 0.7299]], "relaxed_in": "r²SCAN", "starting_structure": "a calculated one from the Open Quantum Materials Database"}, "ground_state": {"method": "r²SCAN", "program": "our DFT code", "energy_above_hull_meV_per_atom": 8, "magnetic_order": "none"}, "notes_on_the_results": {"notes": ["Within 1.5 eV of the Fermi level the density of states, per eV and atom and averaged over about 0.1 eV, is highest (1.21) at +1.45 eV. Within 1.5 eV of the Fermi level it is lowest (0.26) at +0.40 eV."]}, "run_times": {"this_property": ["Our DFT code, r²SCAN single point with density of states (9 atoms, 360 k-points, 1,800-point k-mesh for the density of states): 53 s on 16 vCPUs (AMD EPYC)."]}}